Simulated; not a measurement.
{"formula": "La2Au4Ga3Bi", "space_group": "P-4m2", "property": "Bader charges", "method": {"name": "r²SCAN, with Bader's analysis of the density", "program": "our DFT code", "known_error": "In our tests on over 100 crystals, our DFT code's and VASP's mean charges of an element differed by 0.01 e in the median, and by about 0.3 e at most, in perchlorates, where our DFT code's match a calculation with all the electrons."}, "notes": ["Sites are numbered by element in the order of the structure's list, and are given only where an element's atoms differ by 0.05 e or more.", "A Bader charge is not an oxidation state: in a salt it's usually smaller, and in an alloy it also counts how the atoms share the space.", "Our own script averages the atoms' charges, and gives any maximum of the density on a bond between two like atoms of a non-metal or metalloid to those atoms.", "Electrons between the atoms, as in an electride, count as an atom's unless the density has a maximum there.", "The values leave out spin–orbit coupling."], "structure": {"cell": {"a": 4.475, "c": 11.209}, "sites": [["La", "2g", 0, 0.5, 0.2312], ["Au", "1a", 0, 0, 0], ["Au", "1b", 0.5, 0.5, 0], ["Au", "2g", 0, 0.5, 0.659], ["Ga", "1c", 0.5, 0.5, 0.5], ["Ga", "2g", 0, 0.5, 0.8809], ["Bi", "1d", 0, 0, 0.5]], "relaxed_in": "r²SCAN", "starting_structure": "a calculated one from the Alexandria database"}, "values": {"mean_charges_e": {"La": 1.66, "Au": -1.05, "Ga": 0.28, "Bi": 0.06}, "charges_of_unlike_sites_e": {"Au1": -0.98, "Au2": -0.97, "Au3": -1.13, "Ga1": 0.12, "Ga2": 0.35}, "mean_basin_volumes_Å3": {"La": 23.1, "Au": 25.6, "Ga": 16.5, "Bi": 26.5}}, "ground_state": {"method": "r²SCAN", "program": "our DFT code", "energy_above_hull_meV_per_atom": 67, "magnetic_order": "none"}, "run_times": {"this_property": ["Our DFT code, r²SCAN single point with Bader charges (10 atoms, 384 k-points): 51 s on 4 vCPUs (AMD EPYC)."]}}